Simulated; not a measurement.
{"formula": "MgV3O(PO4)3", "space_group": "P2_1", "property": "electric field gradients and quadrupole couplings", "method": {"name": "r²SCAN+U (U = 1 eV on V)", "program": "dft", "known_error": "In our tests on 74 crystals, none a known magnet or with a U, 83 quadrupole couplings lay typically 10% from the measured ones, but small ones can be far off, and in four salts with nearly degenerate d orbitals Fe's Mössbauer splittings were mostly 1.6 to 3 times too large."}, "notes": ["The gradients are for atoms at rest. Vzz is the tensor's principal value of largest size. A coupling is the size of eQVzz/h, for the isotope's tabulated quadrupole moment Q (Stone, IAEA, INDC(NDS)-0833, 2021). A site's number counts its element's sites in the structure's order.", "The gradients are those of the magnetic state, whose order, uneven filling of the orbitals or slight distortion can give a site a gradient or an asymmetry that the structure's symmetry forbids. Where it makes a site's atoms differ, the largest is given. An NQR line leaves out the hyperfine field of that order, which would split it.", "The remaining notes are on the crystal's structure and ground state.", "In our tests on oxides, the gap in r²SCAN with a U missed measured ones by 0.5 eV on average, and was about as often too wide as too narrow.", "r²SCAN+U can choose the wrong magnetic order, or give one to a crystal that really has none.", "With a U, an order of the d orbitals can distort a crystal far more than it really does."], "caution": "Some of these results are doubtful; see the notes after them.", "structure": {"cell": {"a": 7.335, "b": 6.264, "c": 10.598, "beta": 100.33}, "sites": [["Mg", "2a", 0.1201, 0, 0.1444], ["V", "2a", 0.1371, 0.0008, 0.7993], ["V", "2a", 0.2726, 0.5031, 0.4465], ["V", "2a", 0.4994, 0.2529, 0.0006], ["P", "2a", 0.1924, 0.5024, 0.1222], ["P", "2a", 0.2234, 0.5014, 0.7694], ["P", "2a", 0.2768, 0.0025, 0.5185], ["O", "2a", 0.0036, 0.9974, 0.9607], ["O", "2a", 0.0968, 0.6873, 0.797], ["O", "2a", 0.098, 0.3154, 0.798], ["O", "2a", 0.1504, 0.5059, 0.258], ["O", "2a", 0.1544, 0.0024, 0.6207], ["O", "2a", 0.2315, 0.1988, 0.4317], ["O", "2a", 0.2315, 0.8073, 0.4309], ["O", "2a", 0.2773, 0.5021, 0.6399], ["O", "2a", 0.2894, 0.7138, 0.0998], ["O", "2a", 0.2923, 0.2913, 0.103], ["O", "2a", 0.3727, 0.0059, 0.9106], ["O", "2a", 0.3991, 0.5023, 0.8765], ["O", "2a", 0.4821, 0.0027, 0.5848]], "relaxed_in": "r²SCAN+U (U = 1 eV on V)", "starting_structure": "a calculated one from the Alexandria database"}, "values": {"sites": {"Mg": {"Vzz_1e21_V_per_m2": -0.53, "asymmetry": 0.51, "isotope": "25Mg", "quadrupole_coupling_size_MHz": 2.55, "highest_NQR_line_MHz": 0.73}, "V1": {"Vzz_1e21_V_per_m2": 6.76, "asymmetry": 0.96, "Vzz_axis": "at 53° to its shortest bond (to O)", "isotope": "51V", "quadrupole_coupling_size_MHz": 8.51, "highest_NQR_line_MHz": 1.64}, "V2": {"Vzz_1e21_V_per_m2": 11.5, "asymmetry": 0.56, "Vzz_axis": "towards a neighbouring O", "isotope": "51V", "quadrupole_coupling_size_MHz": 14.5, "highest_NQR_line_MHz": 3.0}, "V3": {"Vzz_1e21_V_per_m2": -6.68, "asymmetry": 0.85, "Vzz_axis": "at 61° to its shortest bond (to O)", "isotope": "51V", "quadrupole_coupling_size_MHz": 8.4, "highest_NQR_line_MHz": 1.66}, "P1": {"Vzz_1e21_V_per_m2": -1.04, "asymmetry": 0.77}, "P2": {"Vzz_1e21_V_per_m2": -2.86, "asymmetry": 0.11}, "P3": {"Vzz_1e21_V_per_m2": 1.09, "asymmetry": 0.82}, "O1": {"Vzz_1e21_V_per_m2": 8.29, "asymmetry": 0.82, "isotope": "17O", "quadrupole_coupling_size_MHz": 5.13, "highest_NQR_line_MHz": 1.4}, "O2": {"Vzz_1e21_V_per_m2": 8.2, "asymmetry": 0.69, "isotope": "17O", "quadrupole_coupling_size_MHz": 5.07, "highest_NQR_line_MHz": 1.41}, "O3": {"Vzz_1e21_V_per_m2": 8.3, "asymmetry": 0.68, "isotope": "17O", "quadrupole_coupling_size_MHz": 5.14, "highest_NQR_line_MHz": 1.43}, "O4": {"Vzz_1e21_V_per_m2": 8.38, "asymmetry": 0.96, "isotope": "17O", "quadrupole_coupling_size_MHz": 5.19, "highest_NQR_line_MHz": 1.38}, "O5": {"Vzz_1e21_V_per_m2": 9.41, "asymmetry": 0.45, "isotope": "17O", "quadrupole_coupling_size_MHz": 5.82, "highest_NQR_line_MHz": 1.68}, "O6": {"Vzz_1e21_V_per_m2": 8.57, "asymmetry": 0.03, "isotope": "17O", "quadrupole_coupling_size_MHz": 5.3, "highest_NQR_line_MHz": 1.59}, "O7": {"Vzz_1e21_V_per_m2": 8.45, "asymmetry": 0.03, "isotope": "17O", "quadrupole_coupling_size_MHz": 5.23, "highest_NQR_line_MHz": 1.57}, "O8": {"Vzz_1e21_V_per_m2": 9.99, "asymmetry": 0.04, "isotope": "17O", "quadrupole_coupling_size_MHz": 6.18, "highest_NQR_line_MHz": 1.85}, "O9": {"Vzz_1e21_V_per_m2": 8.86, "asymmetry": 0.74, "isotope": "17O", "quadrupole_coupling_size_MHz": 5.49, "highest_NQR_line_MHz": 1.51}, "O10": {"Vzz_1e21_V_per_m2": 8.73, "asymmetry": 0.74, "isotope": "17O", "quadrupole_coupling_size_MHz": 5.41, "highest_NQR_line_MHz": 1.49}, "O11": {"Vzz_1e21_V_per_m2": -1.14, "asymmetry": 0.36, "isotope": "17O", "quadrupole_coupling_size_MHz": 0.705, "highest_NQR_line_MHz": 0.206}, "O12": {"Vzz_1e21_V_per_m2": 8.94, "asymmetry": 0.75, "isotope": "17O", "quadrupole_coupling_size_MHz": 5.54, "highest_NQR_line_MHz": 1.53}, "O13": {"Vzz_1e21_V_per_m2": 9.7, "asymmetry": 0.03, "isotope": "17O", "quadrupole_coupling_size_MHz": 6.0, "highest_NQR_line_MHz": 1.8}}}, "ground_state": {"method": "r²SCAN+U", "program": "dft", "energy_above_hull_meV_per_atom": 61, "magnetic_order": "ferromagnetic", "kind_of_order_is_decided_in_this_method": false}, "notes_on_the_results": {"notes": ["By Löwdin's projections, V1's d orbitals hold 3.21 electrons, and dxy + dx²−y² − (dxz + dyz)/2 − dz² is +0.54, with z along the axis of Vzz; V2's d orbitals hold 3.16 electrons, and dxy + dx²−y² − (dxz + dyz)/2 − dz² is +0.41, with z along the axis of Vzz; V3's d orbitals hold 3.23 electrons, and dxy + dx²−y² − (dxz + dyz)/2 − dz² is −0.48, with z along the axis of Vzz. These counts move charge from anions to cations, so they compare only between sites with like neighbours, and to about 0.03 electron. A positive imbalance makes Vzz more positive, but uneven p orbitals, which aren't counted, often outweigh it.", "Where the asymmetry is near 1, Vzz's sign and axis say little.", "The remaining notes are on the crystal's structure and ground state.", "The crystal's structure is within 0.1 Å of space group P2_1/m.", "The crystal's relaxation began in space group P2_1/m with 40 atoms in the primitive cell, and didn't keep that symmetry.", "The magnetic order is undecided, since the lowest states are too close to rank with confidence.", "The electrons with a U may settle in several states, and this is the lowest that a search found in this cell."]}, "run_times": {"this_property": ["r²SCAN+U single point with electric field gradients (40 atoms, 80 k-points, spin-polarised): 2.4 min on 16 vCPUs (AMD EPYC).", "r²SCAN+U single point (40 atoms, 80 k-points, spin-polarised): 3.0 min on 16 vCPUs (AMD EPYC).", "Together these used 87 vCPU-minutes."]}}